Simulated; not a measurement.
{"formula": "CaLa5Se8", "space_group": "I-4", "property": "electric field gradients and quadrupole couplings", "method": {"name": "r²SCAN+rVV10", "program": "dft", "known_error": "In our tests on 74 crystals, 83 quadrupole couplings of various elements lay typically 10% from the measured ones, and within 25% four times in five, though small ones can be far off."}, "notes": ["The gradients are for atoms at rest. Vzz is the tensor's principal value of largest size. A coupling is the size of eQVzz/h, for the isotope's tabulated quadrupole moment Q (Stone, IAEA, INDC(NDS)-0833, 2021). A site's number counts its element's sites in the structure's order."], "caution": "Some of these results are doubtful; see the notes after them.", "structure": {"cell": {"a": 9.025, "c": 9.063}, "sites": [["Ca", "2a", 0, 0, 0], ["La", "2c", 0, 0.5, 0.25], ["La", "8g", 0.1273, 0.2493, 0.6292], ["Se", "8g", 0.0709, 0.3207, 0.9528], ["Se", "8g", 0.0764, 0.1759, 0.3051]], "relaxed_in": "r²SCAN+rVV10", "starting_structure": "a calculated one from the Alexandria database"}, "values": {"sites": {"Ca": {"Vzz_1e21_V_per_m2": 1.89, "asymmetry": 0.0, "isotope": "43Ca", "quadrupole_coupling_size_MHz": 1.87, "highest_NQR_line_MHz": 0.401}, "La1": {"Vzz_1e21_V_per_m2": 4.69, "asymmetry": 0.0, "Vzz_axis": "along c", "isotope": "139La", "quadrupole_coupling_size_MHz": 23.4, "highest_NQR_line_MHz": 5.01}, "La2": {"Vzz_1e21_V_per_m2": 5.46, "asymmetry": 0.05, "Vzz_axis": "at right angles to c", "isotope": "139La", "quadrupole_coupling_size_MHz": 27.2, "highest_NQR_line_MHz": 5.83}, "Se1": {"Vzz_1e21_V_per_m2": 3.12, "asymmetry": 0.64}, "Se2": {"Vzz_1e21_V_per_m2": -2.37, "asymmetry": 0.95}}}, "ground_state": {"method": "r²SCAN+rVV10", "program": "dft", "energy_above_hull_meV_per_atom": 7, "magnetic_order": "none"}, "notes_on_the_results": {"notes": ["At Ca, Se1 and Se2, a coarser mesh of k-points may change the gradient by up to a quarter, or by 0.04 × 10²¹ V/m² where it is small.", "Where the asymmetry is near 1, Vzz's sign and axis say little.", "The remaining notes are on the crystal's structure and ground state.", "The ground state's Fermi level lies about 0.4 eV above a gap of about 2.0 eV, with 1 electron between them for every 14 atoms."]}, "run_times": {"this_property": ["r²SCAN+rVV10 single point with electric field gradients, 2 runs (14 atoms): 21 s (256 k-points) and 34 s (500 k-points) on 16 vCPUs (AMD EPYC)."]}}